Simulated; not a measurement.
{"series": "A vacancy on N's site in AlN, at each charge, as a scatterer of heat", "what_changes": "the charge", "about": "These values are gathered from the members' own records, and the series may have further members that aren't given here. A pair of members is compared in the methods that have both. The methods disagree on it if two put it in opposite orders, each by more than any stated margin, and it's otherwise too close to tell if one is within that margin. Signs are counted likewise. A percentage is null where the mean size is within the margin. Agreement between methods doesn't show that they're right.", "quantities": [{"quantity": "the thermal resistivity that 1e20 defects per cm³ add at 300 K, in m K/kW", "methods_and_checks": ["Each value is from VASP's force constants in that method, our T-matrix for one defect, and phono3py's Boltzmann equation, with our own sum over the three lowest branches. HSE06 and PBEsol take part of their force constants from r²SCAN, so the three aren't independent. Scattering by free carriers is left out, and for dopants that give them the measured added resistivity is typically four times r²SCAN's. For other impurities r²SCAN's is typically off by a factor of 1.6, either way. Both missed our pass mark of 1.5. Defects nearly always lower the conductivity, so the tally of signs says little here."], "members": [{"member": "a charge of +3", "r²SCAN": 4.46, "HSE06": 4.48, "PBEsol": 5.06}, {"member": "a charge of +1", "r²SCAN": 2.66, "HSE06": 2.64, "PBEsol": 2.92}], "agreement": {"all methods": {"on_each_member's_sign": {"agree": 2, "disagree": 0}, "on_each_pair's_order": {"agree": 1, "disagree": 0}}, "HSE06 against r²SCAN": {"on_each_member's_sign": {"agree": 2, "disagree": 0}, "on_each_pair's_order": {"agree": 1, "disagree": 0}, "mean_difference": 0.0, "mean_absolute_difference_as_percent_of_the_mean_size": 0.6, "mean_absolute_difference_in_changes_between_members_as_percent_of_their_mean_size": 2.2}, "PBEsol against r²SCAN": {"on_each_member's_sign": {"agree": 2, "disagree": 0}, "on_each_pair's_order": {"agree": 1, "disagree": 0}, "mean_difference": 0.43, "mean_absolute_difference_as_percent_of_the_mean_size": 12.1, "mean_absolute_difference_in_changes_between_members_as_percent_of_their_mean_size": 18.9}}}, {"quantity": "the fall in the conductivity, as a mean over directions, at 300 K with 1e20 defects per cm³, in per cent", "methods_and_checks": ["Each value is from VASP's force constants in that method, our T-matrix for one defect, and phono3py's Boltzmann equation, with our own sum over the three lowest branches. HSE06 and PBEsol take part of their force constants from r²SCAN, so the three aren't independent. Scattering by free carriers is left out, and for dopants that give them the measured added resistivity is typically four times r²SCAN's. For other impurities r²SCAN's is typically off by a factor of 1.6, either way. Both missed our pass mark of 1.5. Defects nearly always lower the conductivity, so the tally of signs says little here."], "members": [{"member": "a charge of +3", "r²SCAN": 60.2, "HSE06": 60.0, "PBEsol": 60.9}, {"member": "a charge of +1", "r²SCAN": 47.4, "HSE06": 46.9, "PBEsol": 47.4}], "agreement": {"margin": 1.0, "all methods": {"on_each_member's_sign": {"agree": 2, "disagree": 0}, "on_each_pair's_order": {"agree": 1, "disagree": 0}}, "HSE06 against r²SCAN": {"on_each_member's_sign": {"agree": 2, "disagree": 0}, "on_each_pair's_order": {"agree": 1, "disagree": 0}, "mean_difference": -0.35, "mean_absolute_difference_as_percent_of_the_mean_size": 0.7, "mean_absolute_difference_in_changes_between_members_as_percent_of_their_mean_size": 2.3}, "PBEsol against r²SCAN": {"on_each_member's_sign": {"agree": 2, "disagree": 0}, "on_each_pair's_order": {"agree": 1, "disagree": 0}, "mean_difference": 0.35, "mean_absolute_difference_as_percent_of_the_mean_size": 0.7, "mean_absolute_difference_in_changes_between_members_as_percent_of_their_mean_size": 5.5}}}]}